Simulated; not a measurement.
{"formula": "ZrSnO4", "space_group": "C2/c", "property": "refractive index and optical absorption", "method": {"name": "r²SCAN by independent particles, moved to HSE06's gap, without excitons, local fields, phonons or spin–orbit coupling", "program": "dft", "known_error": "In our tests on 54 crystals with direct gaps over 1.2 eV, it missed the refractive index measured below the gap by 3% on average, while Abbe numbers were about a quarter too high, and absorption near the edge was often only half the measured."}, "notes": ["Coordinates of k are in the reciprocal axes of the conventional cell.", "The remaining notes are on the crystal's structure and ground state.", "The gap in r²SCAN is typically 20 to 30% too narrow, by our tests."], "caution": "The crystal's structure or ground state is in some doubt; see the notes after the results.", "values": {"refractive_index_at_long_wavelengths": 2.08, "electronic_permittivity": 4.31, "refractive_index_at_589_nm": 2.12, "refractive_index_at_589_nm_by_polarisation": {"along b": 2.08, "at 29° from c": 2.11, "at 13° from a": 2.17}, "birefringence_at_long_wavelengths": 0.082, "birefringence_at_589_nm": 0.088, "abbe_number": 38, "onset_of_direct_absorption_at_1_per_μm_eV": 5.23, "onset_above_band_gap_eV": 0.15, "onset_of_direct_absorption_at_10_per_μm_eV": 5.67, "direct_absorption_at_589_nm_per_μm": 0, "efficiency_of_an_ideal_solar_cell_0.5_μm_thick_by_direct_absorption_percent": 0.0}, "structure": {"cell": {"a": 6.844, "b": 10.61, "c": 5.061, "beta": 131.5}, "sites": [["Zr", "4e", 0, 0.1366, 0.25], ["Sn", "4e", 0, 0.5978, 0.25], ["O", "8f", 0.1783, 0.2851, 0.6601], ["O", "8f", 0.2432, 0.031, 0.7441]], "relaxed_in": "r²SCAN", "starting_structure": "a calculated one from the Alexandria database"}, "ground_state": {"method": "r²SCAN", "program": "dft", "energy_above_hull_meV_per_atom": 67, "magnetic_order": "none"}, "notes_on_the_results": {"notes": ["Every transition is moved up by 1.05 eV, which makes the least direct gap 5.22 eV, as in HSE06. The band gap in HSE06 is 5.08 eV, and without phonons nothing is absorbed between the two.", "The transition across r²SCAN's least direct gap, at a point near k = (0.03, 1, 0.03), is weak: its Kane energy 2|p|²/m is 0.25 eV, as a mean over polarisations. The first transition at that point whose mean Kane energy is 1 eV or more lies 1.66 eV higher.", "Some polarisation reaches 1 per μm at 5.22 eV, and at 5.46 eV all of them do, a spread of 0.24 eV. The first polarisation lies at 7° from c and the last at 5° from a, 60° apart.", "Up to 12 eV, the mean ε₂, smoothed, has a peak of 6.4 at 8.9 eV.", "The onsets share the error of HSE06's gap. In our tests on crystals other than halides to which it gave 4 to 6 eV, HSE06 missed 14 measured band gaps by 0.4 eV on average, nearly always too narrow, and 28 edges of absorption by as much, either way.", "The remaining notes are on the crystal's structure and ground state.", "Another structure of this formula, one from Alexandria in space group Cmmm, lies 26 meV per atom below the crystal."]}, "run_times": {"this_property": ["HSE06 single point with band energies (12 atoms, 45 k-points, bands at 8 k-points): 17 s on 16 vCPUs (AMD EPYC).", "r²SCAN single point with independent-particle optics, 2 runs (12 atoms, 128 k-points): 17 s (1 k-point for the optics, 30 empty bands) and 5.0 min (43 empty bands) on 4 vCPUs (AMD EPYC).", "Together these used 26 vCPU-minutes."]}}